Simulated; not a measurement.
{"formula": "Sr5Zn4Ga", "space_group": "P4/mmm", "property": "orbital make-up of the electronic states", "method": {"name": "r²SCAN, with Löwdin's projections of the states", "program": "our DFT code", "known_error": "In our tests on 61 crystals, our DFT code and VASP agreed within 0.05 eV on a centre and 1 point on a share nine times in ten, but another choice of orbitals often changes a share by 10 to 60% of itself, and typically moves a centre by 0.1 eV, or by 0.3 for an early metal's d and 0.7 for a metal's p."}, "notes": ["Our DFT code projects the states on free atoms' orbitals, made orthogonal by Löwdin's method, and our own script averages over energy, so counts and shares are approximate.", "A shell's centre is the mean energy of the middle 80% of its filled states, over all its element's atoms, and its marks are the means around their 10% and 90% points. Its count includes its share of the bonds, so a formally empty shell has one too.", "In our tests against measurement (in arXiv:1505.05245 and arXiv:2007.11150), r²SCAN put the d states of Zn and Cd 1.6 to 3.2 eV too high.", "Energies are from the Fermi level, and states are counted down to −17 eV. A shell may have gaps between its marks, so its centre is a mean and needn't be a level. Weight in a distant band can pull a mark far out, and the centre too.", "Densities of states are of both spins, and are converged to about 5%, except beside narrow peaks and in dips. Those at the Fermi level are averaged over about 0.1 eV, so beside a steep edge they take in its tail.", "The rest of the states lies in shells that aren't named, such as most elements' outer s, or in no orbital, as between the atoms. Most metals' empty p shells aren't projected on, so their neighbours' counts and shares take in part of that weight.", "The empty d shell of Sr is projected on for the shares, and not for the counts.", "The d shell of Sr is wide enough to take in part of the neighbours' states, so its weight at the Fermi level can be too high."], "values": {"filled_shells": {"Zn 3d": {"electrons_per_atom": 10.0, "centre_eV": -7.2, "lower_mark_eV": -7.3, "upper_mark_eV": -7.1}, "Ga 4s": {"electrons_per_atom": 1.7, "centre_eV": -5.63, "lower_mark_eV": -6.6, "upper_mark_eV": -3.3}, "Ga 4p": {"electrons_per_atom": 2.8, "centre_eV": -1.05, "lower_mark_eV": -2.9, "upper_mark_eV": -0.3}}, "states_at_the_fermi_level_per_eV_per_atom": 0.63, "mean_states_per_eV_per_atom_in_ranges_from_the_fermi_level": {"−1.5 to 0 eV": 0.64, "−0.3 to 0 eV": 0.66, "0 to 0.3 eV": 0.64, "0 to 1.5 eV": 0.55}, "shares_at_the_fermi_level_percent": {"Sr 4d": 54, "Ga 4p": 11, "Ga 4s": 1, "the rest": 34}, "states_at_the_fermi_level_per_eV_per_atom_of_its_element": {"Sr 4d": 0.68, "Zn 3d": 0.004, "Ga 4s": 0.039, "Ga 4p": 0.72}}, "structure": {"cell": {"a": 3.875, "c": 19.497}, "sites": [["Sr", "1a", 0, 0, 0], ["Sr", "2g", 0, 0, 0.2005], ["Sr", "2g", 0, 0, 0.4005], ["Zn", "2h", 0.5, 0.5, 0.099], ["Zn", "2h", 0.5, 0.5, 0.3005], ["Ga", "1d", 0.5, 0.5, 0.5]], "relaxed_in": "r²SCAN", "starting_structure": "a calculated one from the Alexandria database"}, "ground_state": {"method": "r²SCAN", "program": "our DFT code", "energy_above_hull_meV_per_atom": 54, "magnetic_order": "none"}, "notes_on_the_results": {"notes": ["Within 1.5 eV of the Fermi level the density of states, per eV and atom and averaged over about 0.1 eV, is highest (0.95) at −0.55 eV. Within 1.5 eV of the Fermi level it is lowest (0.29) at the lower end of that range."]}, "run_times": {"this_property": ["Our DFT code, r²SCAN single point with density of states, 2 runs (10 atoms, 243 k-points, 1,156-point k-mesh for the density of states): 18 to 22 s each on 16 vCPUs (AMD EPYC).", "Of these, the runs added for the analysis of the shells (methods run: r²SCAN) used 4.8 vCPU-minutes.", "Of these, the runs added for the analysis of the Fermi level (methods run: r²SCAN) used 5.9 vCPU-minutes.", "A calculation may also rest on runs that weren't added for it."]}}